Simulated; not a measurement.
{"formula": "Pd2HfAl", "space_group": "Fm-3m", "property": "shifts of the vibrations at Γ with pressure", "method": {"name": "harmonic modes at Γ, from force constants by perturbation theory in r²SCAN, in cells with 2% less and more volume, with the shape and atoms relaxed", "program": "The DFT code, with our own scripts for the modes and their slopes", "known_error": "In our only test on a metal, Sb, the slope was nearly twice the measured one, while in 14 insulators without moments, half of 62 measured slopes, all under 10 cm⁻¹ per GPa, were met within 0.4."}, "notes": ["A Grüneisen parameter is −d ln ν/d ln V, and a slope is that times the frequency over the bulk modulus, both at zero pressure and 0 K.", "In our tests, two codes' Grüneisen parameters differed by up to 0.15 for lines above 170 cm⁻¹, and mostly by up to 0.4 for those from 90 to 150, and none under 90 was compared. For a line near 90 cm⁻¹ that pressure softens fast, they were −5.9 and −4.4.", "In our tests on 20 non-magnetic metals in r²SCAN, 1.5 times the k-points along each axis changed the highest line's Grüneisen parameter by 3% or less in 18, and by 10 and 14% in the other two.", "The k-points can move a metal's low modes far: in our tests a denser mesh raised one by half in one metal, and made a large imaginary one real in another.", "The values leave out spin–orbit coupling."], "caution": "Some of these results are doubtful; see the notes after them.", "structure": {"cell": {"a": 6.386}, "sites": [["Pd", "8c", 0.25, 0.25, 0.25], ["Hf", "4a", 0, 0, 0], ["Al", "4b", 0.5, 0.5, 0.5]], "relaxed_in": "r²SCAN", "starting_structure": "a calculated one from the Materials Project"}, "values": {"highest_mode_slope_cm-1_per_GPa": 3.1, "highest_mode_gruneisen_parameter": 2.26, "least_gruneisen_parameter_of_modes_from_50_cm-1": 2.26, "modes": [{"frequency_cm-1": 74, "symmetry": "T2g", "allowed_in": "Raman", "gruneisen_parameter": 5.1, "slope_cm-1_per_GPa": 2.2, "kinetic_energy_and_motion": "Pd 100%"}, {"frequency_cm-1": 148, "symmetry": "T1u", "allowed_in": "infrared", "gruneisen_parameter": 2.5, "slope_cm-1_per_GPa": 2.1, "kinetic_energy_and_motion": "Hf 51%, Pd 48%"}, {"frequency_cm-1": 238, "symmetry": "T1u", "allowed_in": "infrared", "gruneisen_parameter": 2.26, "slope_cm-1_per_GPa": 3.1, "kinetic_energy_and_motion": "Al 93%"}], "bulk_modulus_GPa": 170}, "ground_state": {"method": "r²SCAN", "program": "dft", "energy_above_hull_meV_per_atom": 0, "magnetic_order": "none"}, "notes_on_the_results": {"notes": ["If it's really a metal, free electrons largely hide the infrared lines.", "A separate calculation of its harmonic spectrum, by frozen waves, found no imaginary mode at its own wavevectors."]}, "run_times": {"this_property": ["r²SCAN relaxation in a fixed cell, 3 runs (4 atoms, 15×15×15 k-mesh, 1 step): 11 to 13 s each on 4 vCPUs, summing to 37 s.", "r²SCAN DFPT Γ-point phonons with their ground state, 3 runs (4 atoms, 15×15×15 k-mesh): 2.4 to 2.7 min each on 16 vCPUs (AMD EPYC), summing to 7.7 min.", "Together these used 2.1 vCPU-hours."]}}